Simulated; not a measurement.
{"material": "amorphous Ge₄₀As₂₆Se₃₄", "nominal_atomic_percent": {"As": 26.0, "Ge": 40.0, "Se": 34.0}, "how_its_cells_were_made": "A learned potential (a NEP) cooled 6 melts of about 100 atoms (starting temperature 1200 K) at 0.7 K/ps, under 0.3 GPa, and another, PET-MAD, annealed them. VASP, in r²SCAN+rVV10 without spin, then relaxed each glass's atoms and volume at 0 K. The melts were cooled under a load, which was chosen to bring six trial glasses near their measured densities. So fast a quench leaves more disorder than a real glass has, and the composition may really crystallise or unmix.", "cell": "Number 2 of 6. One cell's values scatter about the glass's.", "atoms_in_the_cell": {"As": 26, "Ge": 40, "Se": 34}, "structure": {"method": "A learned potential's quench, last relaxed in r²SCAN+rVV10 by our DFT code.", "cubic_cell_side_angstrom": 13.809, "positions_angstrom": {"As": [[11.92, 9.8, 11.44], [1.87, 11.53, 5.1], [6.9, 5.07, 7.97], [3.72, 5.44, 6.1], [4.97, 6.2, 9.06], [9.31, 0.08, 12.37], [9.79, 0.95, 2.45], [8.79, 11.55, 12.05], [4.44, 3.34, 11.22], [1.99, 6.33, 10.23], [2.27, 4.45, 4.27], [7.29, 1.22, 13.27], [0.79, 2.41, 10.95], [13.42, 6.04, 10.64], [3.46, 9.65, 7.55], [1.22, 7.79, 0.01], [7.12, 10.87, 13.75], [6.33, 2.6, 4.72], [7.07, 12.74, 1.69], [11.0, 2.4, 0.87], [13.01, 3.97, 11.97], [2.65, 2.12, 12.56], [5.56, 2.98, 2.37], [5.3, 11.18, 6.81], [11.49, 6.83, 1.62], [4.65, 8.61, 9.45]], "Ge": [[3.96, 7.91, 5.81], [13.06, 7.77, 12.31], [7.74, 13.49, 6.49], [2.69, 6.18, 12.59], [0.09, 6.22, 1.57], [3.78, 4.77, 2.36], [8.91, 2.5, 4.3], [4.1, 1.09, 5.0], [8.48, 11.12, 2.97], [12.01, 11.17, 3.04], [2.69, 8.09, 3.74], [11.43, 10.3, 5.34], [6.34, 5.86, 11.15], [5.71, 13.59, 9.89], [9.03, 6.46, 8.2], [10.5, 4.62, 1.98], [1.94, 10.3, 3.01], [4.18, 12.37, 4.99], [12.62, 9.98, 7.62], [11.37, 3.24, 10.29], [12.65, 5.97, 8.1], [7.27, 11.63, 10.08], [3.24, 12.07, 11.84], [9.35, 6.21, 5.57], [11.83, 13.67, 3.38], [1.78, 4.04, 9.42], [6.1, 4.92, 5.65], [0.04, 11.22, 10.86], [12.95, 6.68, 5.63], [0.91, 6.45, 3.85], [1.98, 13.43, 13.63], [5.22, 11.56, 2.86], [6.95, 9.26, 9.3], [9.33, 0.65, 9.89], [7.84, 2.62, 9.24], [0.75, 13.69, 4.8], [6.1, 9.16, 5.67], [6.37, 1.84, 11.11], [2.52, 4.13, 0.22], [8.89, 3.07, 13.52]], "Se": [[2.0, 1.32, 6.16], [6.64, 9.49, 3.27], [9.26, 3.93, 11.26], [10.72, 4.34, 4.41], [8.25, 4.89, 1.13], [10.8, 4.31, 8.21], [2.03, 10.04, 11.3], [4.92, 6.96, 12.82], [13.71, 13.07, 12.38], [7.39, 6.3, 4.15], [11.17, 8.99, 9.31], [8.02, 7.81, 10.83], [3.82, 1.3, 2.53], [3.81, 2.93, 8.95], [10.23, 10.24, 1.67], [6.13, 0.99, 7.84], [3.52, 10.93, 1.33], [0.14, 0.69, 2.62], [0.44, 8.53, 6.64], [0.5, 4.21, 7.46], [12.35, 13.63, 5.72], [3.45, 12.97, 9.62], [10.99, 7.95, 4.62], [13.68, 11.89, 8.54], [11.68, 0.97, 9.69], [9.07, 12.43, 8.51], [13.74, 10.19, 1.72], [5.31, 10.75, 12.14], [9.47, 1.44, 6.35], [11.01, 6.77, 13.09], [0.33, 3.88, 1.11], [9.34, 11.55, 5.14], [8.03, 8.82, 7.1], [4.19, 7.16, 2.11]]}}, "density": {"method": "The volume that VASP's r²SCAN+rVV10 gave after the learned potential's quench.", "known_error": "It was about 4% under the measured density in 32 chalcogenide glasses and films.", "g_per_cm3": 4.75}, "thermal_conductivity": {"method": "Calculated by the harmonic theory of Allen and Feldman, in r²SCAN+rVV10 without spin, by our plane-wave PAW DFT code. That relaxed the cell's atoms again at its volume, to 0.003 eV/Å, and found its force constants by perturbation theory, at 300 eV and Γ. They were interpolated to 4×4×4 wavevectors, with the long-ranged forces of the Born charges. A mode's diffusivity sums its couplings to the others by the heat flux, and we gave that sum's delta function a Gaussian's standard deviation of 0.46 meV, which is four spacings of the lower half of the modes. The modes have Bose–Einstein statistics, and the structure is frozen at every temperature. Anharmonicity, the long free paths of sound waves, any electrons' heat and a film's interfaces are left out.", "known_error": "It usually reads low, and it failed its check on changes. For about 35 chalcogenide glasses and films at room temperature, it gave a median of about 0.75 of the measured value, and 0.6 to 1.15 for eight in ten. Most bulk selenides read about 0.7, as did Ge₂Sb₂Te₅, the best-measured film, while one laboratory's films and two Te-rich glasses mostly read high. It followed the changes among bulk Ge–Ga–Se glasses, but among like tellurides it did worse than assuming none. Other temperatures are unchecked, and many such glasses soften or crystallise below 600 K.", "at_300_k_w_per_m_k": 0.21, "along_x_y_and_z_at_300_k_w_per_m_k": [0.229, 0.202, 0.198], "by_temperature_w_per_m_k": {"100 K": 0.183, "150 K": 0.198, "200 K": 0.204, "250 K": 0.208, "300 K": 0.21, "400 K": 0.211, "500 K": 0.212, "600 K": 0.213}}, "dielectric_response": {"method": "Perturbation theory in r²SCAN+rVV10 by our DFT code, on one shifted k-point, with the ions' part from the harmonic modes at Γ. One soft mode can dominate that part in a cell.", "known_error": "These weren't checked against measurements, and defect levels in a quenched cell's gap can inflate them. In 99 chalcogenide cells the electronic constant was a median 6% above that of a method in VASP, and the static one 9%. In this cell, the program warned that the k-points may be too few for this response.", "electronic_dielectric_constant": 13.2, "static_dielectric_constant": 20.7, "mean_born_charges_e": {"As": -0.28, "Ge": 1.73, "Se": -1.83}}, "run_times": ["r²SCAN+rVV10 relaxation, perturbation theory with a field and Allen–Feldman sums in our DFT code (100 atoms): 952 s on 16 vCPUs (AMD EPYC)."]}